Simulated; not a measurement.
{"formula": "LiCdBO3", "space_group": "P-1", "property": "Seebeck coefficient against doping and temperature", "of": {"carriers": "holes"}, "method": {"name": "Boltzmann equation at a constant relaxation time, on r²SCAN's bands with spin–orbit coupling", "program": "The DFT code and BoltzTraP2 26.3.1", "known_error": "In our only tests with gaps over 1 eV in r²SCAN, on three oxides and TiCoSb, whose gaps reach 2.2 eV, it fell short of all 14 measured coefficients, typically by a third."}, "notes": ["BoltzTraP2 interpolated the bands from 415 k-points that symmetry leaves distinct, and misses further points near the edges by about 1 meV.", "Each mass is that of one parabolic band with as many holes and the same conductivity or Seebeck coefficient.", "The values without an axis are for grains of all orientations side by side. In so low a symmetry the axes are the conductivity's principal ones, which are found anew at each doping and temperature.", "While one sign of carrier conducts, the coefficient depends on how the relaxation time changes with energy, and not on its length. The second set of values has scattering in proportion to the density of states, which in doped crystals missed measurements by more, nearly always falling short, and sometimes had the wrong sign.", "Doping only moves the Fermi level in the static crystal's bands, which is crude at 10²¹ per cm³. Phonon drag and polarons are left out, and whether the crystal can be so doped or so heated isn't calculated.", "The remaining notes are on the crystal's structure and ground state.", "The gap in r²SCAN is typically 20 to 30% too narrow, by our tests."], "caution": "Some of these results are doubtful; see the notes after them.", "structure": {"cell": {"a": 5.2, "b": 5.248, "c": 6.106, "alpha": 89.5, "beta": 67.56, "gamma": 60.96}, "sites": [["Li", "2i", 0.0657, 0.3651, 0.1654], ["Cd", "2i", 0.3437, 0.7411, 0.2656], ["B", "2i", 0.3016, 0.933, 0.7675], ["O", "2i", 0.1303, 0.8558, 0.6821], ["O", "2i", 0.2234, 0.224, 0.8038], ["O", "2i", 0.4589, 0.2839, 0.1762]], "relaxed_in": "r²SCAN", "starting_structure": "a measured one from the Crystallography Open Database"}, "values": {"net_doping_per_cm3": [1e+18, 1e+19, 1e+20, 1e+21], "seebeck_coefficient_microvolt_per_K": {"300 K": [770, 571, 375, 187], "600 K": [826, 627, 429, 230], "900 K": [847, 648, 450, 250]}, "seebeck_coefficient_with_scattering_by_density_of_states_microvolt_per_K": {"300 K": [679, 481, 288, 134], "600 K": [804, 606, 408, 221], "900 K": [845, 647, 449, 253]}, "seebeck_coefficient_by_axis_microvolt_per_K": {"best conducting": {"300 K": [776, 578, 381, 194], "600 K": [833, 635, 436, 237], "900 K": [852, 653, 455, 254]}, "second": {"300 K": [759, 561, 364, 177], "600 K": [816, 618, 419, 220], "900 K": [840, 642, 443, 244]}, "third": {"300 K": [772, 573, 375, 178], "600 K": [810, 612, 414, 213], "900 K": [836, 638, 439, 239]}}, "conductivity_over_relaxation_time_1e18_per_ohm_m_s": {"300 K": [0.0066, 0.066, 0.66, 6.1], "600 K": [0.0049, 0.049, 0.49, 4.7], "900 K": [0.004, 0.04, 0.4, 3.8]}, "conductivity_over_relaxation_time_by_axis_1e18_per_ohm_m_s": {"best conducting": {"300 K": [0.011, 0.11, 1.1, 10], "600 K": [0.0087, 0.087, 0.87, 8.4], "900 K": [0.0072, 0.072, 0.72, 7.0]}, "second": {"300 K": [0.0068, 0.068, 0.67, 6.0], "600 K": [0.0047, 0.047, 0.46, 4.3], "900 K": [0.0036, 0.036, 0.36, 3.4]}, "third": {"300 K": [0.0021, 0.021, 0.21, 1.9], "600 K": [0.0014, 0.014, 0.14, 1.3], "900 K": [0.0011, 0.011, 0.11, 1.0]}}, "fermi_level_below_the_valence_band_top_eV": {"300 K": [-0.16, -0.1, -0.04, 0.03], "600 K": [-0.39, -0.27, -0.15, -0.02], "900 K": [-0.63, -0.45, -0.27, -0.08]}, "conductivity_mass_in_electron_masses": {"300 K": [4.2, 4.2, 4.3, 4.6], "600 K": [5.7, 5.7, 5.7, 6.0], "900 K": [7.1, 7.1, 7.1, 7.4]}, "seebeck_mass_in_electron_masses": {"300 K": [8.5, 8.5, 8.5, 8.6], "600 K": [6.5, 6.5, 6.5, 6.2], "900 K": [5.1, 5.1, 5.1, 4.9]}, "highest_power_factor_over_relaxation_time_1e10_W_per_m_K2_s": {"300 K": 21, "600 K": 25, "900 K": 24}, "doping_at_that_power_factor_per_cm3": {"300 K": 1e+21, "600 K": 1e+21, "900 K": 1e+21}, "seebeck_coefficient_at_that_power_factor_microvolt_per_K": {"300 K": 187, "600 K": 230, "900 K": 250}, "gap_of_these_bands_eV": 3.1}, "ground_state": {"method": "r²SCAN", "program": "dft", "energy_above_hull_meV_per_atom": 0, "magnetic_order": "none"}, "notes_on_the_results": {"notes": ["The bands have a gap of 3.10 eV, against a gap of 3.10 eV without spin–orbit coupling.", "Within 0.3 eV of their top, the valence bands have maxima at the zone-boundary point k = (0, 0.5, −0.5) (one valley), at the zone-boundary point k = (0.5, 0.5, 0.5) (one valley, 0.02 eV lower), at Γ (one valley, 0.04 eV lower), at the zone-boundary point k = (0, 0.5, 0) (one valley, 0.26 eV lower) and further off at other points. Here k is in the reciprocal axes of the conventional cell. Valleys with a barrier of under 15 meV between them count as one.", "The highest power factor is sought among the dopings of 10¹⁷ to 10²¹ per cm³ that give the coefficient the carriers' own sign, and leave the Fermi level within 0.5 eV of the gap. At 300, 600 and 900 K it is still rising at one of those limits."]}, "run_times": {"this_property": ["r²SCAN+SOC single point with band energies, 3 runs (12 atoms, 80 k-points): from 16 s (bands at 62 k-points) to 29 s (bands at 245 k-points) on 16 vCPUs (Intel Xeon), summing to 70 s.", "BoltzTraP2, band interpolation and Boltzmann transport (12 atoms, 7 bands, 415 irreducible k-points): 11 s on 4 vCPUs (AMD EPYC).", "BoltzTraP2, band interpolation and search for valleys (12 atoms, 7 bands, 415 irreducible k-points): 7 s on 4 vCPUs (AMD EPYC).", "Together these used 20 vCPU-minutes."]}}